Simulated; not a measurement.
{"material": "LaAl₀.₅Y₀.₅O₃/La₀.₅Bi₀.₅ScO₃ on LaInO₃(001)", "family": "junctions of perovskite oxides", "design": {"substrate": "LaInO3", "face": "001", "first": "LaAl0.5Y0.5O3", "second": "La0.5Bi0.5ScO3"}, "junction": "LaAl₀.₅Y₀.₅O₃/La₀.₅Bi₀.₅ScO₃ on LaInO₃(001)", "structure": "perovskite", "substrate": "LaInO₃", "face": "(001)", "method": {"program": "dft", "version": "0.2.0 for most permittivities and relaxations of superlattices", "settings": "PAW at 520 eV. Each layer is relaxed in r²SCAN as a strained bulk crystal. Its band edges are those of a dielectric-dependent hybrid, which is PBE0 with its share of exact exchange set once to the inverse of the layer's electronic permittivity in r²SCAN. r²SCAN adds the shifts from a finer k-mesh and from spin–orbit coupling. The potentials at the atoms of an r²SCAN superlattice line up the two layers, whose middles are held while the interfaces relax, and the barriers are the mean of its two interfaces'."}, "check_against_measurements": {"summary": "The barrier for holes was compared with five measured junctions (Schafranek et al., 2011; Treske et al., 2015; Baniecki et al., 2017; Kim et al., 2019; Hoffmann et al., 2026), which are too few for a verdict. Two of the five are photoemission values that their authors think 0.3 and 0.4 eV too small, and two more junctions were left out since laboratories disagree. Its mean error was 0.58 eV in a value, more than the measured values' mean size of 0.34 eV, and 0.43 eV in a change between two junctions, which beats predicting no change (0.73 eV) only through one of the five. Two barriers calculated as 1.1 eV were measured as 0.16 and 0.30 eV, and one calculated as −0.54 eV as 0.15 eV. HSE06, which hadn't been chosen beforehand, did better on the same five, with 0.37 eV in a value and 0.16 eV in a change. The barrier for electrons did worse than predicting no change, with a mean error of 1.2 eV on six junctions, whose values were derived from valence offsets and gaps, or from tunnelling fits that their authors call underestimates (Kim et al., 2017 and 2019; Cho et al., 2021). Alloys and the gaps are unchecked.", "properties": {"barrier for holes": {"bar": "missed, with too few cases, an error in a change of 0.43 eV, against a bar of 0.35 and 0.73 for predicting no change, and an error in a value of 0.58 eV, against a bar of 0.17", "least_change_taken_as_resolved": "0.75 eV"}}, "failed": {"barrier for electrons": "an error in a change of 0.83 eV, against a bar of 0.13 and 0.27 for predicting no change"}}, "warnings": "An alloy is one small ordered cell, the interfaces are undoped, and the atoms don't vibrate. Whether a layer could be grown, or would relax its strain, separate or take another structure, is untested. Each bulk layer keeps a centre of inversion, so a ferroelectric is calculated unpolarised. The superlattice's free planes can polarise. In five junctions with a titanate, barring their moves in the plane changed the r²SCAN line-up by up to 0.05 eV. Relaxed in the DFT code's r²SCAN, eleven alloys' lattice constants lay from 0.1% below to 0.8% above the interpolated ones, so an alloy's strains can be out by that much. Two B cations in equal amounts are in rock-salt order, whose gap may be far from a random alloy's. The layers share an AO plane at one interface and a BO₂ plane at the other, and the barriers are the mean of the two. Those planes leave no charge even where the cations' valences differ, so any electron gas is left out.", "definitions": "The barrier for electrons is the second layer's conduction edge less the first's, and that for holes is the first's valence edge less the second's. Of the four methods, the last is the result, and the only one that the check against measurements speaks of. The substrate only sets the lattice in the plane. Strain is positive under tension, against a lattice that in an alloy is interpolated linearly between calculated ones.", "barriers_from_the_first_layer_into_the_second_eV": {"r²SCAN": {"electrons": -1.059, "holes": -0.193}, "HSE06": {"electrons": -1.253, "holes": -0.463}, "dielectric-dependent hybrid": {"electrons": -1.383, "holes": -0.646}, "that hybrid with spin–orbit coupling": {"electrons": -2.008, "holes": -0.638}}, "calculated_alignment": "straddling (type I)", "layers": [{"material": "LaAl₀.₅Y₀.₅O₃", "is_an_ordered_model_of_an_alloy": true, "strains_along_the_cell_vectors_in_the_plane_percent": [2.76, 2.76], "principal_strains_in_the_plane_percent": [2.76, 2.76], "strain_along_the_growth_percent": -1.62, "mean_bonds_A": {"Al–O": 1.966, "Y–O": 2.25}, "mean_B_O_B_angles_degrees": {"in the plane": 151.2, "across the plane": 146.8}, "electronic_permittivity_r2scan": 4.35, "share_of_exact_exchange": 0.23, "orbitals_of_the_edges_r2scan": {"valence": {"O 2p": 0.948, "La 5p": 0.022, "La 5d": 0.017, "La 4f": 0.009}, "conduction": {"O 2s": 0.019, "O 2p": 0.04, "Al 3p": 0.011, "Y 4d": 0.215, "La 5d": 0.305, "La 4f": 0.408}}, "gap_eV": {"r²SCAN": 4.728, "HSE06": 5.935, "dielectric-dependent hybrid": 6.5, "that hybrid with spin–orbit coupling": 6.503}, "structure_before_relaxing_A": {"symbols": ["O", "O", "O", "O", "O", "O", "O", "O", "O", "O", "O", "O", "Al", "Y", "Y", "Al", "La", "La", "La", "La"], "cell": [[5.839, 0.0, 0.0], [0.0, 5.839, 0.0], [0.0, 0.0, 7.904666]], "positions": [[1.313775, 1.605725, -0.19763], [4.233275, 1.313775, 0.19763], [1.605725, 4.525225, -0.19763], [4.525225, 4.233275, 0.19763], [0.29193, 0.0, 1.976167], [2.62757, 2.9195, 1.976167], [1.313775, 1.605725, 4.149964], [4.233275, 1.313775, 3.754703], [1.605725, 4.525225, 4.149964], [4.525225, 4.233275, 3.754703], [-0.29193, 0.0, 5.9285], [3.21143, 2.9195, 5.9285], [0.0, 0.0, 0.0], [2.9195, 2.9195, 0.0], [0.0, 0.0, 3.952333], [2.9195, 2.9195, 3.952333], [2.9195, 0.0, 1.976167], [0.0, 2.9195, 1.976167], [2.9195, 0.0, 5.9285], [0.0, 2.9195, 5.9285]]}, "structure_after_relaxing_A": {"symbols": ["O", "O", "O", "O", "O", "O", "O", "O", "O", "O", "O", "O", "Al", "Y", "Y", "Al", "La", "La", "La", "La"], "cell": [[5.839, 0.0, 0.0], [0.0, 5.839, 0.0], [0.000121, 0.0, 7.904607]], "positions": [[1.105134, 1.630219, 7.497763], [4.251895, 1.123071, 0.384444], [1.587226, 4.715929, 7.520163], [4.733987, 4.208781, 0.406844], [0.559502, 0.175111, 1.813938], [2.360059, 3.094611, 2.138366], [1.332455, 1.796429, 4.336747], [4.024574, 1.289281, 3.545459], [1.814547, 4.549719, 4.359148], [4.506665, 4.042571, 3.56786], [5.279619, -0.175111, 6.090669], [3.479062, 2.744389, 5.766241], [-0.0, 0.0, -0.0], [2.9195, 2.9195, -0.0], [6e-05, 0.0, 3.952304], [2.91956, 2.9195, 3.952304], [2.964422, -0.235021, 1.98781], [-0.044862, 2.684479, 1.964494], [2.874698, 0.235021, 5.916797], [0.044983, 3.154521, 5.940113]]}}, {"material": "La₀.₅Bi₀.₅ScO₃", "is_an_ordered_model_of_an_alloy": true, "strains_along_the_cell_vectors_in_the_plane_percent": [2.17, 2.17], "principal_strains_in_the_plane_percent": [2.17, 2.17], "strain_along_the_growth_percent": -1.54, "mean_bonds_A": {"Sc–O": 2.135}, "mean_B_O_B_angles_degrees": {"in the plane": 146.5, "across the plane": 143.7}, "electronic_permittivity_r2scan": 5.32, "share_of_exact_exchange": 0.188, "orbitals_of_the_edges_r2scan": {"valence": {"O 2p": 0.816, "La 5d": 0.007, "La 4f": 0.009, "Bi 6s": 0.144, "Bi 6p": 0.015}, "conduction": {"O 2s": 0.051, "O 2p": 0.165, "Sc 3d": 0.214, "La 5d": 0.02, "La 4f": 0.03, "Bi 6p": 0.507}}, "gap_eV": {"r²SCAN": 3.476, "HSE06": 4.219, "dielectric-dependent hybrid": 4.472, "that hybrid with spin–orbit coupling": 3.857}, "structure_before_relaxing_A": {"symbols": ["O", "O", "O", "O", "O", "O", "O", "O", "O", "O", "O", "O", "Sc", "Sc", "Sc", "Sc", "La", "Bi", "La", "Bi"], "cell": [[5.839, 0.0, 0.0], [0.0, 5.839, 0.0], [0.0, 0.0, 7.978578]], "positions": [[1.313775, 1.605725, -0.19947], [4.233275, 1.313775, 0.19947], [1.605725, 4.525225, -0.19947], [4.525225, 4.233275, 0.19947], [0.291942, 0.0, 1.994645], [2.627558, 2.9195, 1.994645], [1.313775, 1.605725, 4.188759], [4.233275, 1.313775, 3.789819], [1.605725, 4.525225, 4.188759], [4.525225, 4.233275, 3.789819], [-0.291942, 0.0, 5.983934], [3.211442, 2.9195, 5.983934], [0.0, 0.0, 0.0], [2.9195, 2.9195, 0.0], [0.0, 0.0, 3.989289], [2.9195, 2.9195, 3.989289], [2.9195, 0.0, 1.994645], [0.0, 2.9195, 1.994645], [2.9195, 0.0, 5.983934], [0.0, 2.9195, 5.983934]]}, "structure_after_relaxing_A": {"symbols": ["O", "O", "O", "O", "O", "O", "O", "O", "O", "O", "O", "O", "Sc", "Sc", "Sc", "Sc", "La", "Bi", "La", "Bi"], "cell": [[5.839, 0.0, 0.0], [0.0, 5.839, 0.0], [0.0, 0.0, 7.957812]], "positions": [[1.157214, 1.770848, 7.469867], [4.035063, 1.130516, 0.34919], [1.803937, 4.708484, 7.608622], [4.681786, 4.068152, 0.487945], [0.576198, 0.204112, 1.989453], [2.250923, 3.097882, 1.989453], [1.157214, 1.770848, 4.466851], [4.035063, 1.130516, 3.629716], [1.803937, 4.708484, 4.328096], [4.681786, 4.068152, 3.490961], [5.262802, -0.204112, 5.968359], [3.588077, 2.741118, 5.968359], [-0.0, 0.0, -0.0], [2.9195, 2.9195, -0.0], [-0.0, 0.0, 3.978906], [2.9195, 2.9195, 3.978906], [2.92685, -0.244852, 1.989453], [-0.065026, 2.746054, 1.989453], [2.91215, 0.244852, 5.968359], [0.065026, 3.092946, 5.968359]]}}], "superlattice": {"thicknesses_A": {"La₀.₅Bi₀.₅ScO₃": 21.9, "LaAl₀.₅Y₀.₅O₃": 25.7}, "atoms_held": [1, 3, 6, 8, 11, 14, 17, 20, 23, 26, 29, 31, 34, 36, 39, 42, 45, 48, 51, 53, 56, 59, 63, 66, 70, 73, 76, 79, 82, 85, 89, 92, 95, 98, 102, 105, 108, 111, 115, 118], "structure_before_relaxing_A": {"symbols": ["O", "O", "O", "O", "O", "O", "O", "O", "O", "O", "O", "O", "O", "O", "O", "O", "O", "O", "O", "O", "O", "O", "O", "O", "O", "O", "O", "O", "O", "O", "O", "O", "O", "Sc", "Sc", "Sc", "Sc", "Sc", "Sc", "Sc", "Sc", "Sc", "Sc", "Sc", "La", "La", "La", "Bi", "Bi", "Bi", "La", "La", "Bi", "Bi", "Bi", "O", "O", "O", "O", "O", "O", "O", "O", "O", "O", "O", "O", "O", "O", "O", "O", "O", "O", "O", "O", "O", "O", "O", "O", "O", "O", "O", "O", "O", "O", "O", "O", "O", "O", "O", "O", "O", "O", "O", "Al", "Al", "Al", "Y", "Y", "Y", "Y", "Y", "Y", "Y", "Al", "Al", "Al", "La", "La", "La", "La", "La", "La", "La", "La", "La", "La", "La", "La", "La"], "cell": [[5.839, 0.0, 0.0], [0.0, 5.839, 0.0], [0.000393, 0.0, 47.573956]], "positions": [[1.157607, 1.770848, 47.086011], [1.157214, 1.770848, 7.469867], [1.157214, 1.770848, 15.427679], [4.035063, 1.130516, 8.307002], [4.035063, 1.130516, 16.264814], [1.80433, 4.708484, 47.224766], [1.803937, 4.708484, 7.608622], [1.803937, 4.708484, 15.566434], [4.681786, 4.068152, 8.445757], [4.681786, 4.068152, 16.403569], [0.576198, 0.204112, 1.989453], [0.576198, 0.204112, 9.947265], [0.576198, 0.204112, 17.905077], [2.250923, 3.097882, 1.989453], [2.250923, 3.097882, 9.947265], [2.250923, 3.097882, 17.905077], [1.157214, 1.770848, 4.466851], [1.157214, 1.770848, 12.424663], [1.157214, 1.770848, 20.382475], [4.035063, 1.130516, 3.629716], [4.035063, 1.130516, 11.587528], [4.035063, 1.130516, 19.54534], [1.803937, 4.708484, 4.328096], [1.803937, 4.708484, 12.285908], [1.803937, 4.708484, 20.24372], [4.681786, 4.068152, 3.490961], [4.681786, 4.068152, 11.448773], [4.681786, 4.068152, 19.406585], [5.262802, 5.634888, 5.968359], [5.262802, 5.634888, 13.926171], [3.588077, 2.741118, 5.968359], [3.588077, 2.741118, 13.926171], [3.588077, 2.741118, 21.883983], [0.0, 0.0, -0.0], [5.839, 0.0, 7.957812], [5.839, 0.0, 15.915624], [2.9195, 2.9195, 7.957812], [2.9195, 2.9195, 15.915624], [5.839, 0.0, 3.978906], [5.839, 0.0, 11.936718], [5.839, 0.0, 19.89453], [2.9195, 2.9195, 3.978906], [2.9195, 2.9195, 11.936718], [2.9195, 2.9195, 19.89453], [2.92685, 5.594148, 1.989453], [2.92685, 5.594148, 9.947265], [2.92685, 5.594148, 17.905077], [5.773974, 2.746054, 1.989453], [5.773974, 2.746054, 9.947265], [5.773974, 2.746054, 17.905077], [2.91215, 0.244852, 5.968359], [2.91215, 0.244852, 13.926171], [0.065026, 3.092946, 5.968359], [0.065026, 3.092946, 13.926171], [0.065026, 3.092946, 21.883983], [1.105043, 1.630219, 23.453291], [1.105164, 1.630219, 31.357898], [1.105285, 1.630219, 39.262505], [4.251925, 1.123071, 24.244579], [4.252046, 1.123071, 32.149186], [4.252167, 1.123071, 40.053793], [4.251895, 1.123071, 0.384444], [1.587135, 4.715929, 23.475691], [1.587256, 4.715929, 31.380298], [1.587377, 4.715929, 39.284905], [4.734017, 4.208781, 24.266979], [4.734138, 4.208781, 32.171586], [4.734259, 4.208781, 40.076193], [4.733987, 4.208781, 0.406844], [0.559532, 0.175111, 25.674073], [0.559653, 0.175111, 33.57868], [0.559774, 0.175111, 41.483287], [2.360089, 3.094611, 25.998501], [2.36021, 3.094611, 33.903108], [2.360331, 3.094611, 41.807715], [1.332485, 1.796429, 28.196882], [1.332606, 1.796429, 36.101489], [1.332727, 1.796429, 44.006096], [4.024604, 1.289281, 27.405594], [4.024725, 1.289281, 35.310201], [4.024846, 1.289281, 43.214808], [1.814577, 4.549719, 28.219283], [1.814698, 4.549719, 36.12389], [1.814819, 4.549719, 44.028497], [4.506695, 4.042571, 27.427995], [4.506816, 4.042571, 35.332602], [4.506937, 4.042571, 43.237209], [5.279528, 5.663889, 22.046197], [5.279649, 5.663889, 29.950804], [5.27977, 5.663889, 37.855411], [5.279891, 5.663889, 45.760018], [3.479092, 2.744389, 29.626376], [3.479213, 2.744389, 37.530983], [3.479334, 2.744389, 45.43559], [5.83903, 0.0, 23.860135], [5.839151, 0.0, 31.764742], [5.839272, 0.0, 39.669349], [2.91953, 2.9195, 23.860135], [2.919651, 2.9195, 31.764742], [2.919772, 2.9195, 39.669349], [2.9195, 2.9195, -0.0], [5.83909, 0.0, 27.812439], [5.839211, 0.0, 35.717046], [5.839332, 0.0, 43.621653], [2.91959, 2.9195, 27.812439], [2.919711, 2.9195, 35.717046], [2.919832, 2.9195, 43.621653], [2.964452, 5.603979, 25.847945], [2.964573, 5.603979, 33.752552], [2.964694, 5.603979, 41.657159], [5.794168, 2.684479, 25.824629], [5.794289, 2.684479, 33.729236], [5.79441, 2.684479, 41.633843], [2.874607, 0.235021, 21.872325], [2.874728, 0.235021, 29.776932], [2.874849, 0.235021, 37.681539], [2.87497, 0.235021, 45.586146], [0.045013, 3.154521, 29.800248], [0.045134, 3.154521, 37.704855], [0.045255, 3.154521, 45.609462]]}, "structure_after_relaxing_A": {"symbols": ["O", "O", "O", "O", "O", "O", "O", "O", "O", "O", "O", "O", "O", "O", "O", "O", "O", "O", "O", "O", "O", "O", "O", "O", "O", "O", "O", "O", "O", "O", "O", "O", "O", "Sc", "Sc", "Sc", "Sc", "Sc", "Sc", "Sc", "Sc", "Sc", "Sc", "Sc", "La", "La", "La", "Bi", "Bi", "Bi", "La", "La", "Bi", "Bi", "Bi", "O", "O", "O", "O", "O", "O", "O", "O", "O", "O", "O", "O", "O", "O", "O", "O", "O", "O", "O", "O", "O", "O", "O", "O", "O", "O", "O", "O", "O", "O", "O", "O", "O", "O", "O", "O", "O", "O", "O", "Al", "Al", "Al", "Y", "Y", "Y", "Y", "Y", "Y", "Y", "Al", "Al", "Al", "La", "La", "La", "La", "La", "La", "La", "La", "La", "La", "La", "La", "La"], "cell": [[5.839, 0.0, 0.0], [0.0, 5.839, 0.0], [0.000393, 0.0, 47.573956]], "positions": [[1.110311, 1.696889, 47.052349], [1.157214, 1.770848, 7.469867], [1.160592, 1.767203, 15.424299], [4.035063, 1.130516, 8.307002], [4.041036, 1.132183, 16.267815], [1.728379, 4.727825, 47.120502], [1.803937, 4.708484, 7.608622], [1.805954, 4.707736, 15.566502], [4.681786, 4.068152, 8.445757], [4.682731, 4.066181, 16.407543], [0.603025, 0.180313, 2.038035], [0.576198, 0.204112, 9.947265], [0.577794, 0.196794, 17.91881], [2.189419, 3.159914, 2.077653], [2.250923, 3.097882, 9.947265], [2.251108, 3.090096, 17.896403], [1.15283, 1.775878, 4.501899], [1.157214, 1.770848, 12.424663], [1.188283, 1.752604, 20.398067], [4.009758, 1.138065, 3.668766], [4.035063, 1.130516, 11.587528], [4.052253, 1.109284, 19.538896], [1.76966, 4.703015, 4.40511], [1.803937, 4.708484, 12.285908], [1.835824, 4.709271, 20.240339], [4.654871, 4.096833, 3.517859], [4.681786, 4.068152, 11.448773], [4.694266, 4.068776, 19.420438], [5.252834, 5.634217, 5.988323], [5.262802, 5.634888, 13.926171], [3.5884, 2.755933, 5.99113], [3.588077, 2.741118, 13.926171], [3.628406, 2.700376, 21.808226], [0.009442, 0.01191, 0.032235], [5.839, 0.0, 7.957812], [5.8431, 0.000531, 15.923317], [2.9195, 2.9195, 7.957812], [2.920246, 2.917391, 15.912075], [5.839438, 0.014176, 4.011828], [5.839, 0.0, 11.936718], [5.851553, 0.007369, 19.927236], [2.907049, 2.931661, 4.033151], [2.9195, 2.9195, 11.936718], [2.913425, 2.897594, 19.868938], [2.928462, 5.605414, 2.045624], [2.92685, 5.594148, 9.947265], [2.93204, 5.58882, 17.907131], [5.788269, 2.768148, 2.074619], [5.773974, 2.746054, 9.947265], [5.768468, 2.745874, 17.910843], [2.914563, 0.252762, 5.992988], [2.91215, 0.244852, 13.926171], [0.07641, 3.119341, 5.99936], [0.065026, 3.092946, 13.926171], [0.031973, 3.110281, 21.904665], [1.000012, 1.711527, 23.441537], [1.105164, 1.630219, 31.357898], [1.105788, 1.625536, 39.247107], [4.191011, 1.100797, 24.242773], [4.252046, 1.123071, 32.149186], [4.248724, 1.115519, 40.030093], [4.019953, 0.99949, 0.356764], [1.622178, 4.785633, 23.512086], [1.587256, 4.715929, 31.380298], [1.588276, 4.709555, 39.267139], [4.717805, 4.233762, 24.257557], [4.734138, 4.208781, 32.171586], [4.732015, 4.201387, 40.045334], [4.82309, 4.003202, 0.506281], [0.538909, 0.21287, 25.655254], [0.559653, 0.175111, 33.57868], [0.559779, 0.160223, 41.44005], [2.349986, 3.083347, 25.998418], [2.36021, 3.094611, 33.903108], [2.348164, 3.081701, 41.772226], [1.335194, 1.789607, 28.199866], [1.332606, 1.796429, 36.101489], [1.341354, 1.766668, 43.947647], [4.028006, 1.304889, 27.405114], [4.024725, 1.289281, 35.310201], [4.038513, 1.295209, 43.164594], [1.801903, 4.546774, 28.215099], [1.814698, 4.549719, 36.12389], [1.789437, 4.516392, 43.97641], [4.492502, 4.054177, 27.421079], [4.506816, 4.042571, 35.332602], [4.488132, 4.038073, 43.159625], [5.300839, 5.675912, 21.968935], [5.277172, 5.665065, 29.947063], [5.27977, 5.663889, 37.855411], [5.19539, 5.545127, 45.646194], [3.477278, 2.750448, 29.626191], [3.479213, 2.744389, 37.530983], [3.499584, 2.738137, 45.396029], [5.809035, -0.002011, 23.828695], [5.839151, 0.0, 31.764742], [5.837647, -0.006393, 39.64708], [2.896252, 2.940925, 23.876627], [2.919651, 2.9195, 31.764742], [2.919428, 2.914222, 39.652086], [2.920293, 2.90087, -0.036021], [5.831249, 0.003654, 27.806124], [5.839211, 0.0, 35.717046], [5.834027, -0.015574, 43.554307], [2.913728, 2.921527, 27.814143], [2.919711, 2.9195, 35.717046], [2.924503, 2.912359, 43.573878], [2.946994, 5.617885, 25.853297], [2.964573, 5.603979, 33.752552], [2.961442, 5.59592, 41.619902], [5.76856, 2.683582, 25.812743], [5.794289, 2.684479, 33.729236], [5.79579, 2.676754, 41.594855], [2.915808, 0.212281, 21.871054], [2.869493, 0.233884, 29.777571], [2.874849, 0.235021, 37.681539], [2.873297, 0.24077, 45.520641], [0.043068, 3.154309, 29.798614], [0.045134, 3.154521, 37.704855], [0.062318, 3.151923, 45.517422]]}}, "run_times": ["r²SCAN relaxation of a strained layer in the DFT code, 4 runs (20 atoms): 33 to 81 s each on 16 vCPUs (AMD EPYC, Intel Xeon).", "r²SCAN bands and permittivity of a strained layer in the DFT code, 2 runs (20 atoms): 87 to 96 s each on 16 vCPUs (AMD EPYC).", "r²SCAN, HSE06, dielectric-dependent hybrid and spin–orbit levels of a strained layer in the DFT code, 2 runs (20 atoms): 174 to 300 s each on 16 vCPUs (Intel Xeon).", "r²SCAN relaxation of the superlattice (120 atoms): 232 s on 16 vCPUs (AMD EPYC)."]}